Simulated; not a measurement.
{"formula": "AgCu2TaS4", "space_group": "P-42m", "property": "Seebeck coefficient against doping and temperature", "of": {"carriers": "electrons"}, "method": {"name": "Boltzmann equation at a constant relaxation time, on r²SCAN's bands with spin–orbit coupling", "program": "The DFT code and BoltzTraP2 26.3.1", "known_error": "In our only tests with gaps over 1 eV in r²SCAN, on three oxides and TiCoSb, whose gaps reach 2.2 eV, it fell short of all 14 measured coefficients, typically by a third."}, "notes": ["Each mass is that of one parabolic band with as many electrons and the same conductivity or Seebeck coefficient.", "The values without an axis are for grains of all orientations side by side.", "While one sign of carrier conducts, the coefficient depends on how the relaxation time changes with energy, and not on its length. The second set of values has scattering in proportion to the density of states, which in doped crystals missed measurements by more, nearly always falling short, and sometimes had the wrong sign.", "Doping only moves the Fermi level in the static crystal's bands, which is crude at 10²¹ per cm³. Phonon drag and polarons are left out, and whether the crystal can be so doped or so heated isn't calculated.", "The remaining notes are on the crystal's structure and ground state.", "r²SCAN puts Cu's and Ag's filled d levels too high, so such a compound's gap is typically 0.6 to 1.1 eV too narrow, and can close."], "structure": {"cell": {"a": 5.536, "c": 5.982}, "sites": [["Ag", "1a", 0, 0, 0], ["Cu", "2f", 0.5, 0, 0.5], ["Ta", "1c", 0, 0, 0.5], ["S", "4n", 0.2467, 0.2467, 0.287]], "relaxed_in": "r²SCAN", "starting_structure": "a calculated one, made by putting other elements into a structure from the Materials Project or the Crystallography Open Database and relaxing it with the learned potential PET-OMat"}, "values": {"net_doping_per_cm3": [1e+18, 1e+19, 1e+20, 1e+21], "seebeck_coefficient_microvolt_per_K": {"300 K": [-541, -344, -168, -86], "600 K": [-672, -474, -285, -127], "900 K": [-734, -536, -340, -157]}, "seebeck_coefficient_with_scattering_by_density_of_states_microvolt_per_K": {"300 K": [-485, -288, -103, -20], "600 K": [-574, -376, -185, -48], "900 K": [-641, -442, -248, -81]}, "seebeck_coefficient_by_axis_microvolt_per_K": {"a": {"300 K": [-544, -347, -170, -83], "600 K": [-671, -473, -283, -125], "900 K": [-732, -534, -338, -155]}, "c": {"300 K": [-531, -335, -163, -95], "600 K": [-674, -477, -289, -133], "900 K": [-739, -541, -346, -162]}}, "conductivity_over_relaxation_time_1e18_per_ohm_m_s": {"300 K": [0.019, 0.19, 1.9, 16], "600 K": [0.017, 0.17, 1.7, 14], "900 K": [0.014, 0.14, 1.4, 12]}, "conductivity_over_relaxation_time_by_axis_1e18_per_ohm_m_s": {"a": {"300 K": [0.022, 0.22, 2.2, 18], "600 K": [0.019, 0.19, 1.9, 16], "900 K": [0.016, 0.16, 1.5, 13]}, "c": {"300 K": [0.015, 0.15, 1.4, 12], "600 K": [0.013, 0.13, 1.2, 11], "900 K": [0.01, 0.1, 1.0, 8.9]}}, "undoped_seebeck_coefficient_microvolt_per_K": {"900 K": 239}, "undoped_seebeck_coefficient_with_scattering_by_density_of_states_microvolt_per_K": {"900 K": 182}, "undoped_seebeck_coefficient_by_axis_microvolt_per_K": {"a": {"900 K": 70}, "c": {"900 K": 546}}, "undoped_conductivity_over_relaxation_time_1e18_per_ohm_m_s": {"900 K": 3.9e-05}, "undoped_conductivity_over_relaxation_time_by_axis_1e18_per_ohm_m_s": {"a": {"900 K": 3.8e-05}, "c": {"900 K": 4.2e-05}}, "undoped_carriers_of_each_sign_per_cm3": {"900 K": 1200000000000000.0}, "fermi_level_above_the_conduction_band_bottom_eV": {"300 K": [-0.1, -0.04, 0.04, 0.17], "600 K": [-0.26, -0.14, -0.01, 0.15], "900 K": [-0.46, -0.28, -0.1, 0.11]}, "conductivity_mass_in_electron_masses": {"300 K": [1.5, 1.4, 1.5, 1.7], "600 K": [1.6, 1.6, 1.7, 2.0], "900 K": [2.0, 2.0, 2.1, 2.4]}, "seebeck_mass_in_electron_masses": {"300 K": [1.4, 1.4, 1.6, 3.0], "600 K": [2.0, 2.0, 2.1, 2.4], "900 K": [2.1, 2.1, 2.2, 2.2]}, "highest_power_factor_over_relaxation_time_1e10_W_per_m_K2_s": {"300 K": 12, "600 K": 24, "900 K": 29}, "doping_at_that_power_factor_per_cm3": {"300 K": 9e+20, "600 K": 7e+20, "900 K": 8e+20}, "seebeck_coefficient_at_that_power_factor_microvolt_per_K": {"300 K": -91, "600 K": -147, "900 K": -174}, "with_a_coefficient_of_at_least_100_microvolt_per_K": {"highest_power_factor_over_relaxation_time_1e10_W_per_m_K2_s": {"300 K": 12}, "doping_at_that_power_factor_per_cm3": {"300 K": 7e+20}, "seebeck_coefficient_at_that_power_factor_microvolt_per_K": {"300 K": -101}}, "gap_of_these_bands_eV": 1.96}, "ground_state": {"method": "r²SCAN", "program": "dft", "energy_above_hull_meV_per_atom": 0, "magnetic_order": "none"}, "notes_on_the_results": {"notes": ["The bands have a gap of 1.96 eV, against a gap of 2.01 eV without spin–orbit coupling.", "Within 0.3 eV of their bottom, the conduction bands have minima at Z (one valley) and at X (2 valleys, 0.14 eV higher). Valleys with a barrier of under 15 meV between them count as one. Where two bands cross, the interpolation can make the crossing look like a valley.", "The sums count the calculated bands' states within 1.2 eV of the band edges, with BoltzTraP2's limit on the Fermi function's argument (fd._FD_XMAX) set to 60. For the second set, our script finds the mean squared velocity at each energy in bins of 0.005 meV, on up to eight randomly shifted k-meshes.", "BoltzTraP2 interpolated the bands from 124 k-points that symmetry leaves distinct, and misses further points near the edges by about 2 meV. As a check, the sums were repeated with those further points in the interpolation, with other random shifts. That changes the given tables of Seebeck coefficients and conductivities by 4% or less, with a coefficient's size taken as at least 86 μV/K and at most 500.", "The undoped values hang on the gap, and the coefficient above all on the assumption that electrons and holes have the same relaxation time. At 900 K they hold only for a perfect crystal, since a real one's defects can outnumber so few carriers. At 300 and 600 K so few carriers cross the gap that they aren't given.", "The highest power factor is sought among the dopings of 10¹⁷ to 10²¹ per cm³ that give the coefficient the carriers' own sign, and leave the Fermi level within 0.5 eV of the gap. At 300 K its coefficient is under 100 μV/K in size, so the carriers' own conduction of heat would leave a poor thermoelectric."]}, "run_times": {"this_property": ["r²SCAN+SOC single point with band energies, 3 runs (8 atoms, 48 k-points): from 9 s (bands at 20 k-points) to 29 s (bands at 114 k-points) on 16 vCPUs (AMD EPYC), summing to 50 s.", "BoltzTraP2, band interpolation and Boltzmann transport, 2 runs (8 atoms, 20 bands): 43 s (164 irreducible k-points) and 50 s (124 irreducible k-points) on 4 vCPUs (Intel Xeon).", "BoltzTraP2, band interpolation and search for valleys (8 atoms, 20 bands, 124 irreducible k-points): 2 s on 4 vCPUs (Intel Xeon).", "Together these used 20 vCPU-minutes."]}}